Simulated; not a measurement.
{"formula": "GaVO4", "space_group": "I-4", "property": "surface energy and band edges", "of": {"face": "(1 1 0)", "termination": "half a plane of Ga, with O at 0.62 Å beneath it as cut"}, "method": {"name": "r²SCAN on a slab", "program": "dft"}, "notes": ["The cut leaves half of one plane on each side, and a face that ends in a whole plane can have very different values.", "The cut breaks 6.5 Ga–O (1.82 Å) bonds per nm², for the two new faces together.", "The slab is bare and stoichiometric. A learned potential (PET-OMat) chose its cut and starting positions, from which r²SCAN relaxed it, with its middle held.", "The remaining notes are on the crystal's structure and ground state.", "In our tests on thirteen oxides of pentavalent V, the gap in r²SCAN was from 13% narrower than the measured one to 30% wider, and more often wider."], "caution": "Some of these results are doubtful; see the notes after them.", "structure": {"cell": {"a": 5.391, "c": 8.034}, "sites": [["Ga", "2a", 0, 0, 0], ["V", "2c", 0, 0.5, 0.25], ["O", "8g", 0.0981, 0.2597, 0.1292]], "relaxed_in": "r²SCAN", "starting_structure": "a calculated one, made by putting other elements into a structure from the Materials Project or the Crystallography Open Database and relaxing it with the learned potential PET-OMat", "slab": {"atoms": 48, "thickness_A": 15.2, "surface_cell": {"a": 7.62, "b": 8.03, "gamma": 90.0}}}, "values": {"surface_energy_J_per_m2": null, "ionisation_energy_eV": null, "electron_affinity_eV": null}, "ground_state": {"method": "r²SCAN", "program": "dft", "energy_above_hull_meV_per_atom": 37, "magnetic_order": "none"}, "notes_on_the_results": {"notes": ["More than 3.5 Å below the face, neighbouring atoms move 0.7 Å against each other as the slab relaxes, so it may no longer be a piece of this crystal. So its figures are unreliable, and none is given as a value.", "The remaining notes are on the crystal's structure and ground state.", "The crystal lies 37 meV per atom above another structure of this formula, one built by analogy with a form of InVO₄, in space group Cmcm."], "on_the_method": {"known_error": "None applies, since it gives no value."}}, "run_times": {"this_property": ["The learned potential PET-OMat, first guess at the structure, which DFT may not use (6 atoms): 8 s on 4 vCPUs (AMD EPYC).", "The learned potential PET-OMat, screening and relaxations of candidate slabs, 3 runs (at most 128 atoms): from 97 s (1 face) to 6.8 min (13 faces) on 16 vCPUs, summing to 10 min.", "r²SCAN relaxation in a fixed cell, 5 runs (cell with vacuum): from 25 s (42 atoms, 6 k-points, 5 steps) to 1.7 min (48 atoms, 6 k-points, 8 steps) on 16 vCPUs (Intel Xeon), summing to 4.8 min.", "r²SCAN single point, 6 runs: from 9 s (6 atoms, 108 k-points) to 53 s (30 atoms, 12 k-points, cell with vacuum) on 4 vCPUs (Intel Xeon), summing to 2.4 min.", "r²SCAN single point, 8 runs: from 14 s (30 atoms, 12 k-points, cell with vacuum) to 9.3 min (72 atoms, 56 k-points, cell with vacuum) on 16 vCPUs, summing to 13 min.", "r²SCAN single point with band energies, 2 runs (42 atoms, 12 k-points, cell with vacuum): 60 s (bands at 22 k-points) and 80 s (bands at 29 k-points) on 16 vCPUs (Intel Xeon).", "r²SCAN single point with band energies (6 atoms, 4×4×4 k-mesh, bands at 1 k-point): 4 s on 4 vCPUs (Intel Xeon).", "HSE06 single point with band energies (6 atoms, 4×4×4 k-mesh, bands at 1 k-point): 12 s on 16 vCPUs (AMD EPYC).", "HSE06 single point, 2 runs (30 atoms, 6 k-points, cell with vacuum): 35 to 40 s each on 16 vCPUs (Intel Xeon).", "Together these used 8.6 vCPU-hours.", "These runs were for 4 cuts of its faces together."]}}